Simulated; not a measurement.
{"formula": "SrHgRe2O8", "space_group": "C2/m", "property": "relaxed structure and formation energy", "method": {"name": "r²SCAN+rVV10", "program": "our DFT code"}, "notes": ["The values with spin–orbit coupling rest on a further run, with no atom moved. All the others leave it out. In our tests on six compounds, our DFT code and VASP differed by 0.01 eV per atom on average in the coupling's effect on the formation energy.", "The hull is built from a list of measured and predicted phases of these elements, in the same method. Most of those were relaxed by a learned potential and then loosely by DFT, which in a few left the potential's cell as it was.", "In our tests the cohesive energies of 22 transition metals missed by 0.4 eV per atom on average, and a compound carries its elements' errors in proportion.", "A label such as O1 counts that element's sites, in the structure's order.", "Our list of phases has no other structure of this formula, so none was compared.", "The gap in r²SCAN+rVV10 is typically 20 to 30% too narrow, by our tests."], "structure": {"cell": {"a": 11.269, "b": 6.518, "c": 7.187, "beta": 89.65}, "sites": [["Sr", "2a", 0, 0, 0], ["Hg", "2c", 0, 0, 0.5], ["Re", "4i", 0.3344, 0, 0.7417], ["O", "4i", 0.1889, 0, 0.8214], ["O", "4i", 0.336, 0, 0.504], ["O", "8j", 0.0938, 0.283, 0.1769]], "relaxed_in": "r²SCAN+rVV10", "before_relaxation": {"source": "a calculated one from the Alexandria database", "space_group": "C2/m", "cell": {"a": 11.365, "b": 6.646, "c": 8.023, "beta": 90.18}, "sites": [["Sr", "2a", 0, 0, 0], ["Hg", "2c", 0, 0, 0.5], ["Re", "4i", 0.335, 0, 0.7647], ["O", "4i", 0.1895, 0, 0.8394], ["O", "4i", 0.333, 0, 0.549], ["O", "8j", 0.0913, 0.2833, 0.1639]]}}, "values": {"formation_energy_eV_per_atom": -1.922, "energy_above_hull_meV_per_atom": 93, "cohesive_energy_eV_per_atom": 5.38, "band_gap_eV": 2.84, "gap_is_direct": true, "least_direct_gap_eV": 2.84, "density_g_per_cm3": 4.96, "volume_Å3_per_atom": 21.99, "magnetic_order": "none", "formation_energy_with_spin_orbit_eV_per_atom": -1.903, "band_gap_with_spin_orbit_eV": 2.81, "least_direct_gap_with_spin_orbit_eV": 2.81, "dimensions_of_bonding": 3, "is_polar": false, "nearest_neighbours_Å": {"Re–O": 1.71, "Sr–O": 2.48, "Hg–O": 3.14}, "neighbours": {"Sr": "6 O at 2.48 Å [SrO₆ octahedron, angles 84 to 96°]", "Hg": "12 O (6 at 3.14 to 3.15 and 6 at 3.75 to 3.79 Å) and 2 Sr at 3.59 Å", "Re": "4 O (1 at 1.71 and 3 at 1.73 Å) [ReO₄ tetrahedron]", "O1": "1 Re at 1.73 Å, 1 Sr at 2.48 Å and 1 Hg at 3.15 Å", "O2": "1 Re at 1.71 Å and 3 Hg (2 at 3.75 and 1 at 3.79 Å)", "O3": "1 Re at 1.73 Å, 1 Sr at 2.48 Å and 1 Hg at 3.14 Å"}, "lowest_mixture_of_other_formulas": [{"formula": "SrRe2O8", "space_group": "R-3", "share_of_atoms": 0.917, "formation_energy_eV_per_atom": -2.198, "structure_is_by_analogy": true}, {"formula": "Hg", "share_of_atoms": 0.083}], "energy_above_that_mixture_meV_per_atom": 93}, "notes_on_the_results": {"notes": ["DFT reaches this structure both by itself and after a learned potential has taken the relaxation's first steps. No distortion of lower symmetry was looked for, except any that an order of spins or orbitals brings, so the crystal may be unstable against one.", "The crystal's structure is within 0.1 Å of space group P-3m1.", "Through its 6 O, Sr shares faces with 2 Hg, and corners with 6 Re. Through its 12 O, Hg shares faces with 2 Sr, and edges with 6 Hg and 6 Re. Through its 4 O, Re shares edges with 3 Hg, and corners with 3 Sr.", "The crystal's strongest bonds, judged by their lengths, formed layers before its relaxation, and now form a three-dimensional network. A bond that joins them, Hg–O, has shortened from 3.45 to 3.14 Å.", "The formation energy is relative to fcc Sr (ferromagnetic in r²SCAN+rVV10, unlike the real metal; the moments lower that metal by about 8 meV per Sr atom), solid Hg, hcp Re and O₂ molecules.", "No moments survive from a start with parallel spins.", "The band gap is direct, at the zone-boundary point k = (0, 0, 0.5). Here k is in the reciprocal axes of the conventional cell."], "on_the_method": {"known_error": "On compounds with a large volume per atom in our tests, it missed measured formation enthalpies by 0.06 eV per atom and volumes by 1.7% on average. Its competing phases and elements may have used any of our builds. Put on one zero, their energies agreed within 0.13 meV per atom in nine of ten, but about one magnetic run in fifty ended in another state."}}, "run_times": {"relaxation_and_ground_state": ["The learned potential PET-MAD, first guess at the structure, which DFT may not use (12 atoms): 13 s on 4 vCPUs (Intel Xeon).", "Our DFT code, r²SCAN+rVV10 single point, 3 runs (12 atoms): from 13 s (3×3×3 k-mesh) to 24 s (36 k-points, spin-polarised) on 4 vCPUs (Intel Xeon), summing to 60 s.", "Our DFT code, r²SCAN+rVV10 relaxation, 3 runs (12 atoms): from 7 s (3×3×3 k-mesh, 2 steps) to 11 s (144 k-points, 2 steps) on 16 vCPUs (Intel Xeon), summing to 28 s.", "Our DFT code, r²SCAN+rVV10 relaxation (12 atoms, 18 k-points, 6 steps): 17 s on 4 vCPUs (Intel Xeon).", "Our DFT code, r²SCAN+rVV10 single point with band energies (12 atoms, 36 k-points, bands at 79 k-points): 14 s on 16 vCPUs (Intel Xeon).", "Our DFT code, r²SCAN+rVV10 single point with band energies, 2 runs (12 atoms, 36 k-points): 12 s (bands at 15 k-points) and 17 s (bands at 14 k-points) on 4 vCPUs (Intel Xeon).", "Our DFT code, r²SCAN+rVV10+SOC single point with band energies (12 atoms, 3×3×3 k-mesh, bands at 10 k-points): 7 s on 16 vCPUs (Intel Xeon).", "Together these used 21 vCPU-minutes."]}}